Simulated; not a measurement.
{"formula": "Sr(OH)I", "space_group": "C2/m", "property": "relaxed structure and formation energy", "method": {"name": "r²SCAN", "program": "dft", "known_error": "On oxides and halides in our tests, it missed measured formation enthalpies by 0.07 eV per atom and volumes by 1% on average. Its competing phases and elements may have used any of our builds. Put on one zero, their energies agreed within 0.13 meV per atom in nine of ten, but about one magnetic run in fifty ended in another state."}, "notes": ["A learned potential took the relaxation's first steps, and DFT finished it. No distortion of lower symmetry was looked for, except any that an order of spins or orbitals brings, so the crystal may be unstable against one.", "The values with spin–orbit coupling rest on a further run, with no atom moved. All the others leave it out.", "The hull is built from a list of measured and predicted phases of these elements, in the same method. Most of those were relaxed by a learned potential and then loosely by DFT, which in a few left the potential's cell as it was.", "The formation energy leaves out zero-point energy, which matters with so much hydrogen.", "The gap in r²SCAN is typically 20 to 30% too narrow, by our tests.", "With spin–orbit coupling a gap in r²SCAN is usually too narrow, so it needn't be nearer the real one than the gap without."], "caution": "Some of these results are doubtful; see the notes after them.", "structure": {"cell": {"a": 12.159, "b": 4.409, "c": 7.538, "beta": 108.22}, "sites": [["Sr", "4i", 0.2014, 0, 0.2819], ["O", "4i", 0.3396, 0, 0.6027], ["H", "4i", 0.4206, 0, 0.6127], ["I", "4i", 0.1007, 0, 0.8052]], "relaxed_in": "r²SCAN", "before_relaxation": {"source": "a calculated one from the Open Quantum Materials Database", "space_group": "C2/m", "cell": {"a": 11.833, "b": 4.365, "c": 7.554, "beta": 107.55}, "sites": [["Sr", "4i", 0.1986, 0, 0.2846], ["O", "4i", 0.3476, 0, 0.5962], ["H", "4i", 0.433, 0, 0.6119], ["I", "4i", 0.1051, 0, 0.8151]]}}, "values": {"formation_energy_eV_per_atom": -2.04, "energy_above_hull_meV_per_atom": 0, "cohesive_energy_eV_per_atom": 4.1, "band_gap_eV": 4.52, "gap_is_direct": false, "least_direct_gap_eV": 4.58, "density_g_per_cm3": 4.01, "volume_Å3_per_atom": 23.99, "magnetic_order": "none", "formation_energy_with_spin_orbit_eV_per_atom": -2.033, "band_gap_with_spin_orbit_eV": 4.35, "least_direct_gap_with_spin_orbit_eV": 4.37, "dimensions_of_bonding": 3, "is_polar": false, "nearest_neighbours_Å": {"O–H": 0.96, "Sr–O": 2.48, "H–I": 3.13}, "neighbours": {"Sr": "3 O at 2.48 Å and 4 I (1 at 3.41, 2 at 3.47 and 1 at 3.52 Å)", "O": "1 H at 0.96 Å and 3 Sr at 2.48 Å", "H": "1 O at 0.96 Å, facing 2 I at 3.13 Å (O–H···I 126°)", "I": "2 H at 3.13 Å (bonded to other atoms) and 4 Sr (1 at 3.41, 2 at 3.47 and 1 at 3.52 Å)"}, "shortest_distances_of_other_pairs_Å": {"Sr–Sr": 3.83}, "lowest_mixture_of_other_formulas": [{"formula": "Sr(OH)2", "space_group": "Pnma", "share_of_atoms": 0.625, "formation_energy_eV_per_atom": -1.973, "structure_is_from": "the Materials Project"}, {"formula": "SrI2", "space_group": "Pnma", "share_of_atoms": 0.375, "formation_energy_eV_per_atom": -1.956, "structure_is_from": "the Materials Project"}], "energy_above_that_mixture_meV_per_atom": -74}, "notes_on_the_results": {"notes": ["Through its 3 O and 4 I, Sr shares edges with 7 Sr, and corners with 4 Sr.", "The formation energy is relative to fcc Sr (ferromagnetic in r²SCAN, unlike the real metal; the moments lower that metal by about 8 meV per Sr atom), O₂ molecules, H₂ molecules and solid I₂.", "Another structure of this formula, one from the Materials Project in space group Pnma, lies 1 meV per atom above the crystal, which counts as a tie, and its volume is about 7% smaller.", "No moments survive from a start with parallel spins.", "The band gap is indirect, from the zone-boundary point k = (1, 0, 0) to Γ. The least direct gap lies at Γ. Here k is in the reciprocal axes of the conventional cell."]}, "run_times": {"relaxation_and_ground_state": ["The learned potential PET-MAD, first guess at the structure, which DFT may not use (8 atoms): 14 s on 4 vCPUs (AMD EPYC).", "r²SCAN single point, 3 runs (8 atoms): from 7 s (36 k-points) to 16 s (225 k-points) on 4 vCPUs (Intel Xeon), summing to 37 s.", "r²SCAN relaxation (8 atoms, 60 k-points, 5 steps): 16 s on 4 vCPUs (Intel Xeon).", "r²SCAN single point with band energies, 2 runs (8 atoms, 50 k-points): 9 s (bands at 10 k-points) and 15 s (bands at 87 k-points) on 4 vCPUs (Intel Xeon).", "r²SCAN+SOC single point with band energies, 2 runs (8 atoms, 36 k-points): 5 s (bands at 11 k-points) and 10 s (with a search for the band edges over many further k-points) on 16 vCPUs (Intel Xeon).", "Together these used 10 vCPU-minutes."]}}